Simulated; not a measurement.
{"formula": "CoNi2IrAl4", "space_group": "R-3m", "property": "electric field gradients and quadrupole couplings", "method": {"name": "r²SCAN", "program": "our DFT code", "known_error": "These runs use our DFT code's usual PAW data, as the ground state did."}, "notes": ["The gradients are for atoms at rest. Vzz is the tensor's principal value of largest size. A coupling is the size of eQVzz/h, for the isotope's tabulated quadrupole moment Q (Stone, IAEA, INDC(NDS)-0833, 2021). A site's number counts its element's sites in the structure's order.", "Spin–orbit coupling is left out, which can move the gradients at and beside Ir. In our tests it moved some heavy elements' by next to nothing, and Bi's in Bi₂Se₃ by over half.", "At Co, Ni, Al1 and Al2, a coarser mesh of k-points may change the gradient by up to a quarter, or by 0.04 × 10²¹ V/m² where it is small.", "The gradients are those of the magnetic state, whose order, uneven filling of the orbitals or slight distortion can give a site a gradient or an asymmetry that the structure's symmetry forbids. Where it makes a site's atoms differ, the largest is given. An NQR line leaves out the hyperfine field of that order, which would split it.", "The remaining notes are on the crystal's structure and ground state.", "r²SCAN puts the magnetic metals Cr, Fe and Co too low in energy beside many of their compounds, so one that has been made can seem unstable, most of all where that element is among its competing phases.", "r²SCAN can give a metal moments that are too large, or that the real one lacks, and can choose the wrong order."], "caution": "Some of these results are doubtful; see the notes after them.", "structure": {"cell": {"a": 4.112, "c": 20.135}, "sites": [["Co", "3a", 0, 0, 0], ["Ni", "6c", 0, 0, 0.2497], ["Ir", "3b", 0, 0, 0.5], ["Al", "6c", 0, 0, 0.1223], ["Al", "6c", 0, 0, 0.3725]], "relaxed_in": "r²SCAN", "starting_structure": "a calculated one from the Alexandria database"}, "values": {"sites": {"Co": {"Vzz_1e21_V_per_m2": -0.32, "asymmetry": 0.0, "isotope": "59Co", "quadrupole_coupling_size_MHz": 3.22, "highest_NQR_line_MHz": 0.691}, "Ni": {"Vzz_1e21_V_per_m2": -0.31, "asymmetry": 0.0, "isotope": "61Ni", "quadrupole_coupling_size_MHz": 1.2, "highest_NQR_line_MHz": 0.598}, "Ir": {"Vzz_1e21_V_per_m2": 1.49, "asymmetry": 0.0, "Vzz_axis": "along c (towards a neighbouring Al)", "isotope": "191Ir", "quadrupole_coupling_size_MHz": 29.4, "highest_NQR_line_MHz": 14.7}, "Al1": {"Vzz_1e21_V_per_m2": 0.71, "asymmetry": 0.0, "isotope": "27Al", "quadrupole_coupling_size_MHz": 2.52, "highest_NQR_line_MHz": 0.755}, "Al2": {"Vzz_1e21_V_per_m2": -0.62, "asymmetry": 0.0, "isotope": "27Al", "quadrupole_coupling_size_MHz": 2.21, "highest_NQR_line_MHz": 0.662}}}, "ground_state": {"method": "r²SCAN", "program": "our DFT code", "energy_above_hull_meV_per_atom": 32, "magnetic_order": "ferromagnetic"}, "notes_on_the_results": {"notes": ["At Ir, a coarser mesh of k-points changes the gradient by 6%.", "By Löwdin's projections in our DFT code, Ir's d orbitals hold 8.28 electrons, and dxy + dx²−y² − (dxz + dyz)/2 − dz² is +0.02, with z along the axis of Vzz. These counts move charge from anions to cations, so they compare only between sites with like neighbours, and to about 0.03 electron. A positive imbalance makes Vzz more positive, but uneven p orbitals, which aren't counted, often outweigh it.", "The gradient at Ir is less sure than the known error says.", "The gradient at Ni is less sure than the known error says. In our repeats of gradients over 0.3 × 10²¹ V/m² that passed our other checks, our DFT code's and VASP's sizes differed by over a quarter at 17 of 48 sites of Ni, against 4% of the sites of most other elements."]}, "run_times": {"this_property": ["Our DFT code, r²SCAN single point with electric field gradients (8 atoms, 4,000 k-points, spin-polarised): 83 s on 16 vCPUs (Intel Xeon).", "Our DFT code, r²SCAN single point with electric field gradients on a coarser k-mesh as a check (8 atoms, 2,048 k-points, spin-polarised): 1.8 min on 4 vCPUs (Intel Xeon).", "Our DFT code, r²SCAN single point (8 atoms, 1,600 k-points, spin-polarised): 30 s on 16 vCPUs (AMD EPYC).", "Together these used 37 vCPU-minutes."]}}